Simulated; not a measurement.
{"formula": "Sr2Ni3Zn2", "space_group": "C2/m", "property": "orbital make-up of the electronic states", "method": {"name": "r²SCAN, with Löwdin's projections of the states", "program": "our DFT code", "known_error": "In our tests on 61 crystals, our DFT code and VASP agreed within 0.05 eV on a centre and 1 point on a share nine times in ten, but another choice of orbitals often changes a share by 10 to 60% of itself, and typically moves a centre by 0.1 eV, or by 0.3 for an early metal's d and 0.7 for a metal's p."}, "notes": ["Our DFT code projects the states on free atoms' orbitals, made orthogonal by Löwdin's method, and our own script averages over energy, so counts and shares are approximate.", "A shell's centre is the mean energy of the middle 80% of its filled states, over all its element's atoms, and its marks are the means around their 10% and 90% points. Its count includes its share of the bonds, so a formally empty shell has one too.", "In our tests against measurement (in arXiv:1505.05245 and arXiv:2007.11150), r²SCAN put the d states of Zn and Cd 1.6 to 3.2 eV too high.", "Energies are from the Fermi level, and states are counted down to −12 eV, or −17 for Zn 3d. A shell may have gaps between its marks, so its centre is a mean and needn't be a level. Weight in a distant band can pull a mark far out, and the centre too.", "Densities of states are of both spins, and are converged to about 5%, except beside narrow peaks and in dips. Those at the Fermi level are averaged over about 0.1 eV, so beside a steep edge they take in its tail.", "The rest of the states lies in shells that aren't named, such as most elements' outer s, or in no orbital, as between the atoms. Most metals' empty p shells aren't projected on, so their neighbours' counts and shares take in part of that weight.", "The empty d shell of Sr is projected on for the shares, and not for the counts.", "The d shell of Sr is wide enough to take in part of the neighbours' states, so its weight at the Fermi level can be too high."], "structure": {"cell": {"a": 11.164, "b": 4.094, "c": 6.531, "beta": 103.16}, "sites": [["Sr", "4i", 0.3245, 0, 0.2881], ["Ni", "2a", 0, 0, 0], ["Ni", "4i", 0.0485, 0, 0.3653], ["Zn", "4i", 0.418, 0, 0.816]], "relaxed_in": "r²SCAN", "starting_structure": "a calculated one from the Alexandria database"}, "values": {"filled_shells": {"Ni 3d": {"electrons_per_atom": 9.1, "centre_eV": -1.65, "lower_mark_eV": -2.7, "upper_mark_eV": -0.7}, "Zn 3d": {"electrons_per_atom": 10.0, "centre_eV": -7.4, "lower_mark_eV": -7.6, "upper_mark_eV": -7.2}}, "states_at_the_fermi_level_per_eV_per_atom": 0.55, "mean_states_per_eV_per_atom_in_ranges_from_the_fermi_level": {"−1.5 to 0 eV": 1.39, "−0.3 to 0 eV": 0.59, "0 to 0.3 eV": 0.5, "0 to 1.5 eV": 0.63}, "shares_at_the_fermi_level_percent": {"Ni 3d": 54, "Sr 4d": 17, "the rest": 28}, "states_at_the_fermi_level_per_eV_per_atom_of_its_element": {"Sr 4d": 0.32, "Ni 3d": 0.7, "Zn 3d": 0.009}}, "ground_state": {"method": "r²SCAN", "program": "our DFT code", "energy_above_hull_meV_per_atom": 55, "magnetic_order": "none"}, "notes_on_the_results": {"notes": ["Within 1.5 eV of the Fermi level the density of states, per eV and atom and averaged over about 0.1 eV, is highest (2.50) at −1.35 eV. It stays above half of that from −2.63 to −0.88 eV, which reaches beyond those 1.5 eV. Within 1.5 eV of the Fermi level it is lowest (0.48) at +0.15 eV."]}, "run_times": {"this_property": ["Our DFT code, r²SCAN single point with density of states, 2 runs (7 atoms, 486 k-points, 3,179-point k-mesh for the density of states): 43 to 46 s each on 16 vCPUs (AMD EPYC).", "Of these, the runs added for the analysis of the shells (methods run: r²SCAN) used 12 vCPU-minutes.", "Of these, the runs added for the analysis of the Fermi level (methods run: r²SCAN) used 11 vCPU-minutes.", "A calculation may also rest on runs that weren't added for it."]}}